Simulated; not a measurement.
{"formula": "Sc2Fe3Ir", "space_group": "P6_3/mmc", "property": "orbital make-up of the electronic states", "method": {"name": "r²SCAN, with Löwdin's projections of the states", "program": "our DFT code", "known_error": "In our tests on 61 crystals, our DFT code and VASP agreed within 0.05 eV on a centre and 1 point on a share nine times in ten, but another choice of orbitals often changes a share by 10 to 60% of itself, and typically moves a centre by 0.1 eV, or by 0.3 for an early metal's d and 0.7 for a metal's p."}, "notes": ["Our DFT code projects the states on free atoms' orbitals, made orthogonal by Löwdin's method, and our own script averages over energy, so counts and shares are approximate.", "A shell's centre is the mean energy of the middle 80% of its filled states, over all its element's atoms, and its marks are the means around their 10% and 90% points. Its count includes its share of the bonds, so a formally empty shell has one too.", "Energies are from the Fermi level, and states are counted down to −12 eV, or −17 for Sc 3d. A shell may have gaps between its marks, so its centre is a mean and needn't be a level. Weight in a distant band can pull a mark far out, and the centre too.", "Densities of states are of both spins, and are converged to about 5%, except beside narrow peaks and in dips. Those at the Fermi level are averaged over about 0.1 eV, so beside a steep edge they take in its tail.", "The rest of the states lies in shells that aren't named, such as most elements' outer s, or in no orbital, as between the atoms. Most metals' empty p shells aren't projected on, so their neighbours' counts and shares take in part of that weight.", "The d shell of Sc is wide enough to take in part of the neighbours' states, so its weight in the filled states and at the Fermi level can be too high.", "These states are calculated without spin–orbit coupling, which would split Ir 5d.", "The remaining notes are on the crystal's structure and ground state.", "r²SCAN puts the magnetic metals Cr, Fe and Co too low in energy beside many of their compounds, so one that has been made can seem unstable, most of all where that element is among its competing phases.", "r²SCAN can give a metal moments that are too large, or that the real one lacks, and can choose the wrong order."], "structure": {"cell": {"a": 4.995, "c": 8.436}, "sites": [["Sc", "4f", "1/3", "2/3", 0.062], ["Fe", "6h", 0.8294, 0.6588, 0.25], ["Ir", "2a", 0, 0, 0]], "relaxed_in": "r²SCAN", "starting_structure": "a calculated one from the Alexandria database"}, "values": {"filled_shells": {"Sc 3d": {"electrons_per_atom": 1.9, "centre_eV": -1.99, "lower_mark_eV": -4.5, "upper_mark_eV": -0.5}, "Fe 3d": {"electrons_per_atom": 6.7, "centre_eV": -2.61, "lower_mark_eV": -4.4, "upper_mark_eV": -0.8}, "Ir 5d": {"electrons_per_atom": 8.1, "centre_eV": -3.3, "lower_mark_eV": -4.7, "upper_mark_eV": -1.4}}, "states_at_the_fermi_level_per_eV_per_atom": 0.55, "mean_states_per_eV_per_atom_in_ranges_from_the_fermi_level": {"−1.5 to 0 eV": 1.03, "−0.3 to 0 eV": 0.41, "0 to 0.3 eV": 0.53, "0 to 1.5 eV": 0.82}, "shares_at_the_fermi_level_percent": {"Fe 3d": 49, "Sc 3d": 22, "Ir 5d": 11, "the rest": 17}, "states_at_the_fermi_level_per_eV_per_atom_of_its_element": {"Sc 3d": 0.37, "Fe 3d": 0.53, "Ir 5d": 0.37}}, "ground_state": {"method": "r²SCAN", "program": "our DFT code", "energy_above_hull_meV_per_atom": 40, "magnetic_order": "ferrimagnetic"}, "notes_on_the_results": {"notes": ["Within 1.5 eV of the Fermi level the density of states, per eV and atom and averaged over about 0.1 eV, is highest (1.77) at −0.85 eV. It stays above half of that from −1.93 to −0.48 eV, which reaches beyond those 1.5 eV. Within 1.5 eV of the Fermi level it is lowest (0.34) at −0.25 eV.", "The remaining notes are on the crystal's structure and ground state.", "The crystal lies 40 meV per atom above another structure of this formula, one from Alexandria in space group R-3m."]}, "run_times": {"this_property": ["Our DFT code, r²SCAN single point with density of states (12 atoms, 320 k-points, 1,800-point k-mesh for the density of states, spin-polarised): 87 s on 16 vCPUs (Intel Xeon)."]}}